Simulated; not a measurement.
{"formula": "Sn2SeS", "space_group": "Pmn2_1", "property": "band gap under pressure", "method": {"name": "r²SCAN+rVV10, from cells of slightly less and more volume with the shape and atoms relaxed, at 0 K", "program": "dft", "known_error": "In our tests of r²SCAN on nine mostly stiff crystals without moments, the gap's dE/d ln V was on average 1.0 eV from the measured one and its dE/dP 7 meV per GPa, though a soft crystal's error per GPa can be many times that."}, "notes": ["Its molecules, chains or layers are only weakly bound to one another, so the modulus, and any slope per GPa, is rough.", "The slopes leave out spin–orbit coupling, which can change them."], "caution": "Some of these results are doubtful; see the notes after them.", "structure": {"cell": {"a": 4.038, "b": 11.342, "c": 4.524}, "sites": [["Sn", "2a", 0, 0.1278, 0], ["Sn", "2a", 0, 0.6364, 0.2549], ["Se", "2a", 0, 0.3952, 0.349], ["S", "2a", 0, 0.9019, 0.8756]], "relaxed_in": "r²SCAN+rVV10", "starting_structure": "a calculated one from the Open Quantum Materials Database"}, "values": {"gap_slope_with_pressure_meV_per_GPa": null, "gap_slope_with_log_volume_eV": null, "least_direct_gap_slope_with_log_volume_eV": 4.45, "hydrostatic_bulk_modulus_GPa": 29.6}, "ground_state": {"method": "r²SCAN+rVV10", "program": "dft", "energy_above_hull_meV_per_atom": 5, "band_gap_eV": 0.86, "band_gap_with_spin_orbit_eV": 0.83, "magnetic_order": "none"}, "notes_on_the_results": {"notes": ["With 2% less and more volume (steps of 0.02 in ln V), and the shape and atoms relaxed, the pressure changes by +0.64 and −0.55 GPa, which is a bulk modulus of 29.6 GPa. Each 1% of volume changes a by 0.06%, b by 0.33% and c by 0.61%.", "The r²SCAN+rVV10 gap changes by −48 meV when squeezed and by +58 meV when stretched. Those make no single slope. The squeezed side alone gives a dE/d ln V of 2.41 eV and the stretched side 2.92, and neither counts as a result.", "The least direct gap changes by −87 meV when squeezed and by +91 meV when stretched, so its dE/d ln V is 4.45 eV and its dE/dP is −150.5 meV per GPa.", "The remaining notes are on the crystal's structure and ground state.", "At its size, the gap in r²SCAN+rVV10 is typically 20 to 40% too narrow, by our tests, and can be under half the real one."]}, "run_times": {"this_property": ["r²SCAN+rVV10 relaxation in a fixed cell, 6 runs (8 atoms, 192 k-points): from 10 s (1 step) to 21 s (4 steps) on 16 vCPUs, summing to 96 s.", "r²SCAN+rVV10 single point with band energies, 3 runs (8 atoms, 50 k-points, bands at 53 k-points): 14 to 16 s each on 4 vCPUs (AMD EPYC), summing to 44 s.", "Together these used 29 vCPU-minutes."]}}